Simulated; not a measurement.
{"formula": "SiSeS", "space_group": "P2_1/c", "property": "quasiparticle band gap", "method": {"name": "G₀W₀ from r²SCAN, without phonons or spin–orbit coupling, but for the values that name the coupling", "program": "dft", "known_error": "In our tests on 44 semiconductors without heavy atoms, none an oxide, G₀W₀ from r²SCAN missed the measured band gap by 0.15 eV on average, and was more often too wide."}, "notes": ["Those differ slightly, which adds to the error of any difference between the runs, and can by itself fail a check.", "For the gap with spin–orbit coupling, each band edge is moved as the coupling moves it in r²SCAN.", "Excitons absorb light below this gap: by some tens of meV in a covalent semiconductor, by up to several tenths of an eV in an oxide, and by 1 to 4 eV where molecular ions or separate groups, such as NO₂⁻ or VO₄³⁻, hold them.", "The DFT code gives the quasiparticle levels, and our own scripts extrapolate them in plane waves and k-points and interpolate them onto a denser mesh of k-points.", "Coordinates of k are in the reciprocal axes of the conventional cell."], "structure": {"cell": {"a": 6.657, "b": 7.685, "c": 6.173, "beta": 108.12}, "sites": [["Si", "4e", 0.1267, 0.1316, 0.1242], ["Se", "4e", 0.2684, 0.129, 0.5122], ["S", "4e", 0.2099, 0.6148, 0.5143]], "relaxed_in": "r²SCAN+rVV10", "starting_structure": "a calculated one, made by putting other elements into a structure from the Materials Project or the Crystallography Open Database and relaxing it with the learned potential PET-OMat"}, "values": {"band_gap_eV": 4.46, "gap_type": "indirect, but nearly direct", "valence_top_at": "near k = (0.16, 0.35, −0.26)", "conduction_bottom_at": "near k = (0.4, 0, −0.5)", "least_direct_gap_eV": 4.5, "least_direct_gap_at": "Γ", "numerical_error_eV": 0.07, "quasiparticle_weight_at_valence_top": 0.78, "quasiparticle_weight_at_conduction_bottom": 0.81, "gap_between_the_same_states_in_r²SCAN_eV": 3.11, "gap_between_the_same_states_with_bare_exchange_eV": 9.8, "band_gap_with_spin_orbit_eV": 4.45, "valence_top_with_spin_orbit_at": "near k = (0.27, 0.38, 0.42)", "least_direct_gap_with_spin_orbit_eV": 4.5}, "ground_state": {"method": "r²SCAN+rVV10", "program": "dft", "energy_above_hull_meV_per_atom": 5, "band_gap_eV": 3.07, "magnetic_order": "none"}, "notes_on_the_results": {"notes": ["G₀W₀ starts from r²SCAN without rVV10, whose gap on this structure is 3.11 eV.", "Other k-points, in another valley or along a flat band, lie so near an edge in energy that whether the gap is direct is too close to tell. Taken at face value, the valence band is 0.02 eV lower at Γ than at a point near k = (0.16, 0.35, −0.26), and the conduction band is 0.02 eV higher at Γ than at a point near k = (0.4, 0, −0.5).", "In r²SCAN+rVV10 the conduction-band bottom is at Γ, where G₀W₀'s band is too near its own bottom to tell which is lower.", "On 20 k-points, with the screening and the empty bands cut off at 100 eV, G₀W₀'s gap is an unconverged 4.27 eV. Extrapolating the mesh, from 8 and 20 points, changes that by +0.03 eV. Extrapolating the basis, by runs with harder PAW files and cutoffs of up to 260 eV on a coarser mesh, and by a remainder that is fitted to higher cutoffs in small cells, changes it by +0.17 eV. An edge lies between the mesh's points, where the correction is interpolated. The numerical error is about ±0.07 eV, mostly from the basis.", "Spin–orbit coupling changes r²SCAN's gap by under 0.02 eV."]}, "run_times": {"this_property": ["G₀W₀@r²SCAN quasiparticle energies with their ground state, 2 runs (12 atoms, 734 bands, 100 eV screening cutoff): 8 s (2 k-points) and 23 s (8 k-points) on 4 vCPUs (AMD EPYC).", "G₀W₀@r²SCAN quasiparticle energies with their ground state (12 atoms, 20 k-points, 734 bands, 100 eV screening cutoff): 13 s on 16 vCPUs (AMD EPYC).", "G₀W₀@r²SCAN quasiparticle energies with their ground state, 2 runs (12 atoms, 2 k-points): 58 s (785 bands, 105 eV screening cutoff) and 6.7 min (1,496 bands, 165 eV screening cutoff) on 4 vCPUs (AMD EPYC).", "G₀W₀@r²SCAN quasiparticle energies with their ground state (12 atoms, 2 k-points, 2,909 bands, 260 eV screening cutoff): 7.8 min on 16 vCPUs (AMD EPYC).", "r²SCAN+rVV10 single point with band energies, 2 runs (12 atoms, 36 k-points): 6 s (bands at 9 k-points) and 7 s (bands at 2 k-points) on 4 vCPUs.", "r²SCAN single point, 2 runs (12 atoms): 4 s (36 k-points) and 11 s (144 k-points) on 4 vCPUs (AMD EPYC).", "r²SCAN single point with band energies (12 atoms, 36 k-points, bands at 99 k-points): 10 s on 16 vCPUs (Intel Xeon).", "r²SCAN single point with band energies, 3 runs (12 atoms, 36 k-points): from 5 s (bands at 2 k-points) to 15 s (bands at 47 k-points) on 4 vCPUs, summing to 29 s.", "r²SCAN+SOC single point with band energies (12 atoms, 36 k-points, with a search for the band edges over many further k-points): 9 s on 16 vCPUs (AMD EPYC).", "Together these used 2.8 vCPU-hours."]}}